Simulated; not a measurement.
{"material": "Ruddlesden–Popper Sr₃Ti₂O₇ with 1 Ba for Sr in 2 formula units, stress-free", "wanted": "its permittivity, soft modes and gap, as a capacitor's dielectric", "series": ["Ruddlesden–Popper Sr₃Ti₂O₇ with n times 1 Ba for Sr, in the lowest arrangement found, stress-free: the share changes", "Ruddlesden–Popper Sr₃Ti₂O₇ with 1 M for Sr in 2 formula units, stress-free: M changes"], "method": "Plane-wave PAW DFT in VASP 6.6.1 (a patched build, r10), at 0 K and without spin, in a neutral periodic cell, Sr₅BaTi₄O₁₄. It has a cutoff of 600 eV, mostly the GW potentials, a correction for Pulay stress, and 16 k-points, moved a quarter of a step off Γ. The learned potential PET-MAD relaxed all 2 distinct arrangements of the added and missing atoms. It then searched for distortions from 35 shaken starts, and PBEsol relaxed its lowest 2 minima and went on from the lowest. Each functional relaxed the atoms and the lattice itself, and went on downhill wherever a vibration at Γ was unstable, alone or with a strain, whose stiffness was taken from the learned potential. So only distortions with this cell's period were tried. Force constants are by central differences: along all 69 directions in PBEsol, and along the soft and polar ones (18 in r²SCAN+rVV10 and 19 in the LDA) in the others, with PBEsol's between the rest. Optical permittivities and Born charges are by perturbation theory, which VASP doesn't have for meta-GGAs. So each permittivity that is labelled r²SCAN+rVV10 has that functional's structure and forces, but PBEsol's optical part and Born charges on that structure. For fields of 1 MV/cm, the atoms are relaxed at fixed strain under the field's forces on their zero-field Born charges, with the symmetry that the field leaves. Gaps are on a finer mesh through Γ. A hybrid's is for the r²SCAN+rVV10 structure, as PBEsol's gap there plus the hybrid's change from it on a coarse mesh. The dielectric-dependent hybrid is PBE0 with its share of exact exchange set to 1 over PBEsol's mean optical permittivity there.", "definitions": "Permittivities are relative and at fixed strain, for one domain with classical ions at 0 K, and have no part from moving walls, hopping defects or carriers. a, b and c are the conventional axes of the ideal Ruddlesden–Popper structure, as this cell deforms them. Where it shears them, values along a, b and c are along the three perpendicular directions that lie nearest to them. A mean is a third of the trace. A numerical range is for every force constant being 0.1 eV/Å² stiffer or softer, and a permittivity is given as over a value where a direction that carries a dipole is too flat to resolve. The permittivity between two fields is the change in electric displacement over the change in field, each applied to the relaxed cell. An axis's soft mode is the lowest transverse vibration that gives at least a tenth of the ions' permittivity along it, or else the one that gives most. Where several give about a tenth, a slight change in the forces can change which that is. A negative frequency is an imaginary one. A polar distortion is one that allows a polarisation which the ions on their ideal sites wouldn't, and may be only a dopant's off-centring. Shifts are from the nearest ideal sites, less the anions' mean shift. Their polarisation has no part from the electrons, and includes that of the atoms that move around a dopant or vacancy, which isn't ferroelectricity. Space groups hold within 0.012 Å, and coordinations are Hoppe's effective ones. A cell's framework is the bonds of the cations on Ti's sites, up to 1.3 times each one's mean length. The cell counts as its phase while it keeps most of the ideal framework's bonds, gains few others, and keeps roughly its shape, so it may be tilted, distorted, or rebuilt around a dopant.", "known_errors": ["Against measurements, where the first method is judged by marks that were set beforehand. In these checks alone, a cell with any polar distortion counts as having a 1/ε of 0, since none of the measured crystals is ferroelectric.", "1/ε of titanates and KTaO₃ at room temperature, in r²SCAN+rVV10, PBEsol and the LDA: 5 values are off by a mean 46%, 61% and 32%, or with signs −43%, −61% and −12% (mark 20%). That misses. Scored again afterwards, with each polar cell's own permittivity: 5 values are off by a mean 36%, 42% and 32%, or with signs −33%, −41% and −12%.", "1/ε of rutile, titanates and BaZrO₃ under 50 K, in r²SCAN+rVV10, PBEsol and the LDA: 6 values are off by a mean 32%, 49% and 31%, or with signs −27%, −49% and −2.7% (mark 20%). That misses.", "1/ε between undoped oxides or their axes, in r²SCAN+rVV10, PBEsol and the LDA: 20 changes are off by 23%, 24% and 26% of their mean size (mark 50%); the sign is right in 20, 20 and 20 of 20 (mark 80%). That passes. Scored again afterwards, with each polar cell's own permittivity: 20 changes are off by 24%, 26% and 26% of their mean size; the sign is right in 20, 19 and 20 of 20.", "1/ε with doping or alloying, in rutile, perovskites and MgO, where Al in rutile has only a sign, in r²SCAN+rVV10, PBEsol and the LDA: 7 changes are off by 132%, 122% and 136% of their mean size (mark 50%); the sign is right in 8, 5 and 7 of 10 (mark 80%). That misses. Scored again afterwards, with each polar cell's own permittivity: 7 changes are off by 62%, 72% and 63% of their mean size; the sign is right in 8, 6 and 7 of 10.", "Whether a crystal, alloy or strained film is ferroelectric when cold, in r²SCAN+rVV10, PBEsol and the LDA: it's right in 17, 15 and 17 of 19 (mark 80%). That passes.", "SrTiO₃'s permittivity between ±1 MV/cm at room temperature, from a fit that is probably extrapolated, and which of two directions in rutile a field lowers more, in r²SCAN+rVV10, PBEsol and the LDA: 1 value is off by 39%, 54% and 17%, or with signs 39%, 54% and 17% (mark 30%); the sign is right in 1, 1 and 1 of 1 (mark 100%). That misses.", "Undoped oxides' soft modes at room temperature, in r²SCAN+rVV10, PBEsol and the LDA: 11 values are off by a mean 17%, 27% and 15%, or with signs −14%, −27% and −9% (mark 15%). That misses.", "Undoped oxides' lattice constants at room temperature, in r²SCAN+rVV10, PBEsol and the LDA: 12 values are off by a mean 0.2%, 0.3% and 1.2%, or with signs −0.2%, −0.3% and −1.2% (mark 0.5%). That passes.", "Undoped oxides' optical permittivity, which for the first method is PBEsol's on its structure, in r²SCAN+rVV10, PBEsol and the LDA: 7 values are off by a mean 15%, 16% and 15%, or with signs 15%, 16% and 15% (mark 10%). That misses.", "Undoped oxides' gaps, mostly optical ones, in HSE06, the dielectric-dependent hybrid, r²SCAN+rVV10, PBEsol and the LDA: 18 values are off by a mean 8%, 6%, 29%, 42% and 40%, or with signs −2.6%, 3.0%, −29%, −42% and −40% (mark 10%); 11 changes are off by 38%, 20%, 38%, 48% and 43% of their mean size (mark 50%); the sign is right in 10, 11, 10, 9 and 10 of 11 (mark 80%). That passes.", "A ferroelectric cell's permittivity is that of one frozen domain. So a dopant or strain that makes it more polar can lower it here, and yet raise it at room temperature, by bringing the Curie point nearer. No such permittivity has a check against measurements.", "A finer k-mesh moved a soft mode's force constant by up to 0.1 eV/Å² in rutile, anatase and SrTiO₃, which is about 3% of a permittivity of 100, and 30% of one of 1,000. Equivalent axes can differ by as much. Four cases were repeated whole on finer meshes, which moved their gaps by under 1%.", "In the first 63 repeats in Quantum ESPRESSO, with other potentials, PBEsol's 1/ε differed by a median 3%. Soft crystals differed more: KTaO₃'s permittivity was about 330 here and 2,500 there, and BaO's 109 and 75.", "A doped cell is one arrangement, and not an average over them. So the arrangement, and the cell's shape, can decide the sign of a change, and of a trend with the share.", "The learned potential slightly favours polar forms. Of the first 135 cells that were searched again from another seed, two ended lower, by 1 and 4 meV per formula unit. "], "static_permittivity_along_a_b_c": {"r²SCAN+rVV10": [188, 188, 28.9], "PBEsol": [255, 255, 30.2], "LDA": [133, 133, 27.4]}, "mean_static_permittivity": {"r²SCAN+rVV10": 135, "PBEsol": 180, "LDA": 97.7}, "principal_static_permittivities": {"r²SCAN+rVV10": [28.9, 186, 190], "PBEsol": [30.2, 248, 262], "LDA": [27.4, 131, 135]}, "optical_permittivity_along_a_b_c": {"PBEsol on the r²SCAN+rVV10 structure": [5.61, 5.61, 5.29], "PBEsol": [5.6, 5.6, 5.3], "LDA": [5.61, 5.61, 5.32]}, "along b (the most polarisable axis in PBEsol)": {"static_permittivity's_numerical_range": {"r²SCAN+rVV10": [173, 205], "PBEsol": [226, 291], "LDA": [125, 142]}, "permittivity_between_fields_of_±1_MV_per_cm": {"r²SCAN+rVV10": 128, "PBEsol": 146, "LDA": 112}, "polarisation_gained_in_each_field_uC_per_cm2": {"r²SCAN+rVV10": [11.26, 11.26], "PBEsol": [12.85, 12.85], "LDA": [9.85, 9.85]}, "energy_stored_in_each_field_J_per_cm3": {"r²SCAN+rVV10": [4.75, 4.75], "PBEsol": [5.07, 5.07], "LDA": [4.58, 4.58]}}, "soft_mode_along_a_b_c_per_cm": {"r²SCAN+rVV10": [96, 96, 204], "PBEsol": [80, 80, 195], "LDA": [97, 97, 206]}, "its_share_of_the_ions'_permittivity": {"r²SCAN+rVV10": [0.2, 0.2, 0.25], "PBEsol": [0.38, 0.38, 0.26], "LDA": [0.12, 0.12, 0.29]}, "the_cell's_lowest_and_highest_optical_vibration_per_cm": {"PBEsol": [77, 790]}, "gap_eV": {"r²SCAN+rVV10": 2.31, "PBEsol": 1.89, "LDA": 1.89, "HSE06": 3.43, "dielectric-dependent hybrid": 3.55}, "dielectric-dependent_hybrid's_share_of_exact_exchange": 0.182, "space_group": {"r²SCAN+rVV10": "Cmmm", "PBEsol": "Cmmm", "LDA": "Cmmm"}, "a_b_c_A": {"r²SCAN+rVV10": [3.912, 3.912, 20.383], "PBEsol": [3.906, 3.906, 20.304], "LDA": [3.87, 3.87, 20.116]}, "angles_deg": {"r²SCAN+rVV10": [90.0, 90.0, 90.0], "PBEsol": [90.0, 90.0, 90.0], "LDA": [90.0, 90.0, 90.0]}, "volume_per_formula_unit_A3": {"r²SCAN+rVV10": 155.99, "PBEsol": 154.92, "LDA": 150.63}, "mean_polar_shift_of_Ti_along_a_b_c_A": {"r²SCAN+rVV10": [0.0, 0.0, 0.0], "PBEsol": [0.0, 0.0, 0.0], "LDA": [0.0, 0.0, 0.0]}, "mean_angle_at_the_anions_that_join_octahedra_deg": {"r²SCAN+rVV10": 178.9, "PBEsol": 178.9, "LDA": 178.8}, "what_explains_them_in_r²SCAN+rVV10": {"by_element": {"Sr": {"mean_bond_A": 2.681, "shortest_bond_A": 2.467, "coordination": 9.3, "largest_shift_A": 0.02, "mean_PBEsol_born_charge_along_a_b_c_e": [2.41, 2.41, 2.8]}, "Ba": {"mean_bond_A": 2.792, "shortest_bond_A": 2.766, "coordination": 12.0, "largest_shift_A": 0.0, "mean_PBEsol_born_charge_along_a_b_c_e": [2.8, 2.8, 2.31]}, "Ti": {"mean_bond_A": 1.962, "shortest_bond_A": 1.939, "coordination": 6.0, "largest_shift_A": 0.07, "mean_PBEsol_born_charge_along_a_b_c_e": [7.07, 7.07, 5.78]}, "O": {"largest_shift_A": 0.06, "mean_PBEsol_born_charge_along_a_b_c_e": [-3.08, -3.08, -2.82]}}, "framework's_bonds": {"ideal": 24, "lost": 0, "new": 0}, "valence_edge": {"over_the_mean_potential_at_the_oxygen_cores_eV": 122.0, "elements'_shares": {"O": 0.98}}, "conduction_edge": {"over_the_mean_potential_at_the_oxygen_cores_eV": 124.31, "elements'_shares": {"Ti": 0.95}}}, "changes": {"from": "Ruddlesden–Popper Sr₃Ti₂O₇, stress-free", "1000 over the mean static permittivity": {"r²SCAN+rVV10": -2.5, "PBEsol": -1.6, "LDA": -1.0, "methods_agree_on_the_sign": "yes"}, "the permittivity between fields of ±1 MV/cm along the most polarisable axis": {"r²SCAN+rVV10": 15.0, "PBEsol": 10.0, "LDA": 6.0, "methods_agree_on_the_sign": "yes"}, "the gap, in eV": {"r²SCAN+rVV10": -0.04, "PBEsol": -0.03, "LDA": -0.02, "HSE06": -0.04, "dielectric-dependent hybrid": -0.06, "methods_agree_on_the_sign": "too close to tell"}}, "r²SCAN+rVV10_structure": {"cell_A": [[3.912, 3.912, 0.0], [3.912, -3.912, 0.0], [-1.956, -1.956, -10.191]], "fractional_positions": {"Sr": "0.1848 0.5000 0.3696; 0.6846 0.0000 0.3692; 0.3154 0.0000 0.6308; 0.5000 0.0000 0.0000; 0.8152 0.5000 0.6304", "Ba": "0.0000 0.5000 0.0000", "Ti": "0.4011 0.5000 0.8023; 0.0989 0.0000 0.1978; 0.9011 0.0000 0.8022; 0.5989 0.5000 0.1977", "O": "0.1540 0.2481 0.8040; 0.1540 0.7519 0.8040; 0.3058 0.5000 0.6117; 0.3500 0.2481 0.1960; 0.6500 0.2481 0.8040; 0.1940 0.0000 0.3880; 0.8060 0.0000 0.6120; 0.0000 0.0000 0.0000; 0.3500 0.7519 0.1960; 0.6500 0.7519 0.8040; 0.8460 0.7519 0.1960; 0.8460 0.2481 0.1960; 0.6942 0.5000 0.3883; 0.5000 0.5000 0.0000"}}, "run_times": ["a search with the learned potential PET-MAD (24 atoms): 80 s on 16 vCPUs (Intel Xeon).", "PBEsol relaxation in VASP, 3 runs (24 atoms): 215 to 327 s each on 16 vCPUs (AMD EPYC).", "PBEsol forces on displaced atoms in VASP, 3 runs (24 atoms): 823 to 891 s each on 16 vCPUs (AMD EPYC, Intel Xeon).", "r²SCAN+rVV10 relaxation in VASP (24 atoms): 1,128 s on 16 vCPUs (AMD EPYC).", "PBEsol permittivity and Born charges by perturbation theory in VASP, 2 runs (24 atoms): 1,231 to 1,406 s each on 16 vCPUs (AMD EPYC).", "r²SCAN+rVV10 forces on displaced atoms in VASP, 5 runs (24 atoms): 622 to 1,361 s each on 16 vCPUs (AMD EPYC, Intel Xeon).", "r²SCAN+rVV10 relaxation under constant forces in VASP, 2 runs (24 atoms): 745 to 1,306 s each on 16 vCPUs (AMD EPYC, Intel Xeon).", "r²SCAN+rVV10 levels on a fine mesh in VASP (24 atoms): 221 s on 16 vCPUs (AMD EPYC).", "PBEsol relaxation under constant forces in VASP (24 atoms): 676 s on 16 vCPUs (AMD EPYC).", "PBEsol levels on a fine mesh in VASP, 2 runs (24 atoms): 161 to 189 s each on 16 vCPUs (AMD EPYC).", "LDA relaxation in VASP (24 atoms): 288 s on 16 vCPUs (AMD EPYC).", "LDA forces on displaced atoms in VASP, 2 runs (24 atoms): 180 to 1,122 s each on 16 vCPUs (AMD EPYC, Intel Xeon).", "LDA permittivity and Born charges by perturbation theory in VASP (24 atoms): 905 s on 16 vCPUs (AMD EPYC).", "LDA relaxation under constant forces in VASP (24 atoms): 338 s on 16 vCPUs (AMD EPYC).", "LDA levels on a fine mesh in VASP (24 atoms): 187 s on 16 vCPUs (AMD EPYC).", "HSE06 single point in VASP (24 atoms): 731 s on 32 vCPUs (AMD EPYC).", "dielectric-dependent hybrid single point in VASP (24 atoms): 565 s on 32 vCPUs (Intel Xeon)."]}